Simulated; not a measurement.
{"formula": "Sr2CaMoO6", "space_group": "Fm-3m", "property": "electronic permittivity and Born charges", "method": {"name": "HSE06 perturbation theory, with the ions held, on the structure from r²SCAN", "program": "dft", "known_error": "In our tests of HSE06 on 19 crystals without moments, the electronic permittivity was typically 2% from the measured one, and at worst 35% too low."}, "notes": ["The indices and the reflectance, at normal incidence, hold well below the gap and above the vibrations, and the polarisability is by Clausius and Mossotti's relation.", "Tensors have x along a and y in the plane of a and b, and a Born tensor is that of the atom at its site's listed position, with a row for each direction of the field.", "The remaining notes are on the crystal's structure and ground state.", "A real form can lie above another if it is made at high pressure or temperature. DFT can also misrank two forms, as r²SCAN puts rutile above anatase, and hcp Co above bcc.", "The gap in r²SCAN is typically 20 to 30% too narrow, by our tests."], "caution": "Some of these results are doubtful; see the notes after them.", "values": {"electronic_permittivity": 4.05, "refractive_index": 2.01, "principal_refractive_indices": [2.012, 2.012, 2.012], "birefringence": 0.0, "reflectance_below_the_gap": 0.113, "electronic_polarisability_Å3_per_formula_unit": 16.9, "electronic_permittivity_tensor": [[4.05, 0, 0], [0, 4.05, 0], [0, 0, 4.05]], "born_charges_e": [{"site": "Sr", "mean": 2.57}, {"site": "Ca", "mean": 3.18}, {"site": "Mo", "mean": 7.38}, {"site": "O", "mean": -2.62, "tensor": [[-4.36, 0, 0], [0, -1.75, 0], [0, 0, -1.75]]}]}, "structure": {"cell": {"a": 8.247}, "sites": [["Sr", "8c", 0.25, 0.25, 0.25], ["Ca", "4a", 0, 0, 0], ["Mo", "4b", 0.5, 0.5, 0.5], ["O", "24e", 0.2689, 0, 0]], "relaxed_in": "r²SCAN", "starting_structure": "a calculated one from the Materials Project"}, "ground_state": {"method": "r²SCAN", "program": "dft", "energy_above_hull_meV_per_atom": 68, "magnetic_order": "none"}, "notes_on_the_results": {"notes": ["The structure's stability wasn't tested in HSE06. In r²SCAN a vibration at Γ is imaginary, at 184i cm⁻¹.", "The remaining notes are on the crystal's structure and ground state.", "The crystal lies 68 meV per atom above another structure of this formula, a measured one (COD 1536764) in space group P2_1/c."]}, "run_times": {"this_property": ["HSE06 single point (10 atoms, 3×3×3 k-mesh): 7 s on 16 vCPUs (AMD EPYC).", "HSE06 DFPT permittivity and Born charges with their ground state (10 atoms, 3×3×3 k-mesh, further k-points of its own for the field's response): 20 s on 16 vCPUs (AMD EPYC).", "Together these used 7.2 vCPU-minutes."]}}